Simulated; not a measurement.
{"formula": "SrZrO3", "space_group": "Pnma", "property": "electronic permittivity and Born charges", "method": {"name": "HSE06 perturbation theory, with the ions held, on the structure from r²SCAN", "program": "dft", "known_error": "In our tests of HSE06 on 19 crystals without moments, the electronic permittivity was typically 2% from the measured one, and at worst 35% too low."}, "notes": ["The indices and the reflectance, at normal incidence, hold well below the gap and above the vibrations, and the polarisability is by Clausius and Mossotti's relation. A single permittivity is a mean over directions, and the single index and the reflectance follow from the mean electronic permittivity. The principal indices are listed lowest first, and the birefringence is their spread.", "Tensors have x along a and y in the plane of a and b, and a Born tensor is that of the atom at its site's listed position, with a row for each direction of the field. An element's sites are numbered in the structure's order.", "The structure's stability wasn't tested in HSE06.", "The remaining notes are on the crystal's structure and ground state.", "The gap in r²SCAN is typically 20 to 30% too narrow, by our tests."], "values": {"electronic_permittivity": 4.01, "refractive_index": 2.0, "principal_refractive_indices": [2.0, 2.002, 2.008], "birefringence": 0.008, "reflectance_below_the_gap": 0.112, "electronic_polarisability_Å3_per_formula_unit": 8.31, "electronic_permittivity_tensor": [[4.01, 0, 0], [0, 4.0, 0], [0, 0, 4.03]], "born_charges_e": [{"site": "Sr", "mean": 2.48, "tensor": [[2.45, 0, 0.13], [0, 2.44, 0], [0.12, 0, 2.53]]}, {"site": "Zr", "mean": 5.75, "tensor": [[5.73, -0.07, -0.19], [-0.13, 5.76, -0.31], [0.28, 0.43, 5.76]]}, {"site": "O1", "mean": -2.74, "tensor": [[-1.79, 0, -0.08], [0, -4.47, 0], [-0.02, 0, -1.98]]}, {"site": "O2", "mean": -2.74, "tensor": [[-3.2, 0.06, 1.31], [0.07, -1.87, 0.01], [1.28, 0.01, -3.16]]}]}, "structure": {"cell": {"a": 5.84, "b": 8.209, "c": 5.793}, "sites": [["Sr", "4c", 0.0306, 0.25, 0.4933], ["Zr", "4a", 0, 0, 0], ["O", "4c", 0.4812, 0.25, 0.5745], ["O", "8d", 0.2145, 0.5393, 0.7143]], "relaxed_in": "r²SCAN", "starting_structure": "a measured one from the Crystallography Open Database"}, "ground_state": {"method": "r²SCAN", "program": "dft", "energy_above_hull_meV_per_atom": 0, "magnetic_order": "none"}, "run_times": {"this_property": ["HSE06 single point (20 atoms, 8 k-points): 14 s on 16 vCPUs (AMD EPYC).", "HSE06 DFPT permittivity and Born charges with their ground state, 2 runs (20 atoms): 4.2 min (8 k-points) and 6.5 min (32 k-points) on 16 vCPUs.", "r²SCAN DFPT permittivity and Born charges with their ground state (20 atoms, 8 k-points): 77 s on 4 vCPUs (AMD EPYC).", "r²SCAN DFPT permittivity and Born charges with their ground state (20 atoms, 36 k-points, 144-point k-mesh for the field's response in a reduced basis): 65 s on 16 vCPUs (AMD EPYC).", "Together these used 3.3 vCPU-hours."]}}